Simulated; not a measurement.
{"case": "Ga in place of Ge or Si at the interface of Si₀.₇₅Ge₀.₂₅ on Si(001)", "method": "The results below are calculated by density functional theory, and not measured. Each follows the name of its functional. The learned potential PET-MAD relaxed 224 starting structures. From its lowest and displacements of the best, r²SCAN in our DFT code (PAW, 500 eV, Gaussian smearing of 0.1 eV) relaxed 23 to 0.02 eV/Å on a shifted 3×3 k-mesh, and gave the listed sites' values on 7×7. The cell keeps the clean superlattice's size. HSE06, also in our DFT code, ran on the whole cell at r²SCAN's structures. Its value is its difference from r²SCAN on 3×3, added to r²SCAN's. Taking that on 2×2 instead moves the energies and shifts that are given by up to 0.01 eV. Band edges are the bulk crystal's in the same functional, placed in the cell by the potential at its atoms. For the lower density, only each region's lowest site, and any undistorted rival of a distorted one, were relaxed again by r²SCAN in a wider cell, with spin where they had it and values on 4×4. The meshes leave a change of under about 0.03 eV between the densities unresolved. A site has spin only where a moment is given. Nothing has spin–orbit coupling.", "check_against_measurements": "Eight partition energies, of B, P and As between Si or Ge and SiGe and of Be and Zn at junctions on GaAs and InP, were compared with values worked out from measured concentrations, after scaling to the measured alloy where that differed. r²SCAN had the preferred side right in all eight and missed them by 0.05 eV (root mean square), and HSE06 by 0.07 eV, against 0.12 eV for guessing no preference. Arsenic was tested only against Ge, and the values on Si are means over two ordered alloys, of which that with 25% Ge gave P no preference. No measurement tested the segregation energies to the interface itself, the shifts, the offsets, any interstitial, any other dopant or host, or any other sort of junction.", "numerical_checks": "In 13 cases at such junctions, r²SCAN single points in VASP came within 0.02 eV of our DFT code's for one segregation energy each and any shift, and a finer k-mesh moved those by up to 0.02 eV. A longer search found no lower site for that energy. In eight more, with Li, Na, Cu, Br, Tl, Pb, Sc and Cd, r²SCAN in VASP came within 0.03 eV.", "limits": "This is one ordered interface at 0 K, with one dopant atom in each cell. It has no steps, dislocations, vacancies, clusters or second phases, which can dominate a real sample, and nothing tests whether so much of the dopant would dissolve.", "interface": "Calculated figures here are r²SCAN's, unless another method is named. The cell is a coherent (001) superlattice of 27 Å of Si and 28 Å of Si₀.₇₅Ge₀.₂₅, in the diamond structure, at r²SCAN's lattice constant of Si (a = 5.444 Å). The Si₀.₇₅Ge₀.₂₅ is compressed by 0.9% in the plane. The Si₀.₇₅Ge₀.₂₅ is an ordered stand-in for the random alloy, in which every atom has one Ge and three Si neighbours. Its planes come in pairs, alternately of pure Si and half Ge, and it ends at both faces in one plane of pure Si. The atoms and the period were relaxed in r²SCAN from the ideal lattice's sites. No intermixed or stepped interface was tried, and there are no dislocations.", "definitions": "The segregation energy is that of the cell with Ga on the lowest site found at the interface, less that with it on the lowest found in one side's interior, both in place of Ge or Si. It is negative where the dopant prefers the interface, which reaches from about 3.6 Å under the boundary to 2.8 Å over it. The boundary is the height at which Si, below, meets Si₀.₇₅Ge₀.₂₅. The energies in sites count from that lowest site at the interface. Every cell is neutral and has one dopant, so in an interior too the dopants form a sheet. Its carriers can pass to the other side, 1 to 2 nm away, so that reference isn't a bulk crystal's at a set Fermi level. The shift is the rise that the dopant gives to the bands of Si₀.₇₅Ge₀.₂₅ against those of Si, from the electrostatic potential at each side's deep atoms, followed along its slope to the boundary. Only one of the cell's two interfaces is doped. An offset is the edge of Si₀.₇₅Ge₀.₂₅ less that of Si. Ga was also tried as an interstitial, with DFT only where the potential put that near the lowest. Sites that replace different atoms are compared at the chemical potentials that the crystals Si and Si₃Ge set.", "warnings": ["The alloy is one ordered arrangement. In r²SCAN two such alloys on Si departed from a steady trend with Ge by about 0.1 eV in the conduction offset and 0.06 eV in donors' energies, so smaller values needn't have a random alloy's sign."], "dopant_density_in_1e14_per_cm2": 1.69, "segregation_energy_eV": {"from the interior of Si": {"r2SCAN": -0.15, "HSE06": -0.17}, "from the interior of Si₀.₇₅Ge₀.₂₅": {"r2SCAN": 0.04, "HSE06": 0.04}}, "band_offset_shift_eV": {"r2SCAN": null, "HSE06": null}, "lowest_site_at_the_interface": {"relaxed_in": "r2SCAN", "place": "the second atomic layer of Si₀.₇₅Ge₀.₂₅", "sort": "in place of Si", "height_over_the_boundary_A": 2.1, "neighbours": "3 Si at 2.37 to 2.38 Å and 1 Ge at 2.42 Å", "replaces_atom": 87}, "partition_energy_eV": {"inside Si₀.₇₅Ge₀.₂₅ less inside Si": {"r2SCAN": -0.18, "HSE06": -0.21}}, "band_offsets_eV": {"r2SCAN": {"clean": {"valence": 0.17, "conduction": -0.06}}, "HSE06": {"clean": {"valence": 0.2, "conduction": -0.05}}}, "at_a_lower_density_in_r2SCAN": {"dopant_density_in_1e14_per_cm2": 0.84, "segregation_energy_eV": {"from the interior of Si": -0.11, "from the interior of Si₀.₇₅Ge₀.₂₅": 0.05}, "band_offset_shift_eV": null, "neighbours_at_the_interface": "3 Si at 2.37 to 2.38 Å and 1 Ge at 2.42 Å"}, "sites": [{"relaxed_in": "r2SCAN", "place": "the interior of Si", "sort": "in place of Si", "height_over_the_boundary_A": -14.3, "neighbours": "4 Si at 2.38 Å", "replaces_atom": 37, "counts_as_the_interface": false, "energy_eV": {"r2SCAN": 0.15, "HSE06": 0.17}}, {"relaxed_in": "r2SCAN", "place": "the sixth atomic layer of Si", "sort": "in place of Si", "height_over_the_boundary_A": -7.5, "neighbours": "4 Si at 2.38 Å", "replaces_atom": 57, "counts_as_the_interface": false, "energy_eV": {"r2SCAN": 0.14}}, {"relaxed_in": "r2SCAN", "place": "the third atomic layer of Si", "sort": "in place of Si", "height_over_the_boundary_A": -3.4, "neighbours": "4 Si at 2.38 Å", "replaces_atom": 71, "counts_as_the_interface": true, "energy_eV": {"r2SCAN": 0.12}, "band_offset_shift_eV": {"r2SCAN": null}}, {"relaxed_in": "r2SCAN", "place": "the second atomic layer of Si", "sort": "in place of Si", "height_over_the_boundary_A": -2.0, "neighbours": "4 Si at 2.38 Å", "replaces_atom": 75, "counts_as_the_interface": true, "energy_eV": {"r2SCAN": 0.1}, "band_offset_shift_eV": {"r2SCAN": null}}, {"relaxed_in": "r2SCAN", "place": "the first atomic layer of Si", "sort": "in place of Si", "height_over_the_boundary_A": -0.7, "neighbours": "4 Si at 2.37 to 2.38 Å", "replaces_atom": 77, "counts_as_the_interface": true, "energy_eV": {"r2SCAN": 0.1}, "band_offset_shift_eV": {"r2SCAN": null}}, {"relaxed_in": "r2SCAN", "place": "the first atomic layer of Si₀.₇₅Ge₀.₂₅", "sort": "in place of Si", "height_over_the_boundary_A": 0.7, "neighbours": "3 Si at 2.37 Å and 1 Ge at 2.41 Å", "replaces_atom": 81, "counts_as_the_interface": true, "energy_eV": {"r2SCAN": 0.03, "HSE06": 0.04}, "band_offset_shift_eV": {"r2SCAN": null, "HSE06": null}}, {"relaxed_in": "r2SCAN", "place": "the second atomic layer of Si₀.₇₅Ge₀.₂₅", "sort": "in place of Ge", "height_over_the_boundary_A": 2.0, "neighbours": "3 Si at 2.37 to 2.38 Å and 1 Ge at 2.41 Å", "replaces_atom": 85, "counts_as_the_interface": true, "energy_eV": {"r2SCAN": 0.04}, "band_offset_shift_eV": {"r2SCAN": null}}, {"relaxed_in": "r2SCAN", "place": "the second atomic layer of Si₀.₇₅Ge₀.₂₅", "sort": "in place of Si", "height_over_the_boundary_A": 2.1, "neighbours": "3 Si at 2.37 to 2.38 Å and 1 Ge at 2.42 Å", "replaces_atom": 87, "counts_as_the_interface": true, "energy_eV": {"r2SCAN": 0.0, "HSE06": 0.0}, "band_offset_shift_eV": {"r2SCAN": null, "HSE06": null}}, {"relaxed_in": "r2SCAN", "place": "the interior of Si₀.₇₅Ge₀.₂₅", "sort": "in place of Si", "height_over_the_boundary_A": 11.7, "neighbours": "3 Si at 2.37 Å and 1 Ge at 2.41 Å", "replaces_atom": 113, "counts_as_the_interface": false, "energy_eV": {"r2SCAN": -0.01}}, {"relaxed_in": "r2SCAN", "place": "the interior of Si₀.₇₅Ge₀.₂₅", "sort": "in place of Si", "height_over_the_boundary_A": 13.1, "neighbours": "3 Si at 2.37 to 2.38 Å and 1 Ge at 2.41 Å", "replaces_atom": 119, "counts_as_the_interface": false, "energy_eV": {"r2SCAN": -0.04, "HSE06": -0.04}}], "change_in_an_electrons_potential_energy": {"about": "In r²SCAN, with the dopant on that lowest site: the median over the other atoms in slices of 4 Å, against the deep atoms of Si.", "height_over_the_boundary_A": [-26, -22, -18, -14, -10, -6, -2, 2, 6, 10, 15, 18, 21, 26], "eV": [-0.04, -0.03, -0.02, -0.01, 0.01, 0.05, 0.14, 0.14, 0.07, -0.02, -0.05, -0.06, -0.06, -0.05]}, "why_null": ["For r²SCAN's shift, HSE06's shift, the lower density's shift and a shift in sites: the doped cell has a partly filled band or bent bands, so that the shift depends on where it's read."], "structures": {"about": "Cartesian positions in Å, both relaxed in r²SCAN. The doped one has the lowest site at the interface, and began from PET-MAD's relaxed structure. Atoms count from 1.", "cell": [[7.6995, 0.0, 0.0], [0.0, 7.6995, 0.0], [0.0, 0.0, 54.8742]], "boundary_z": 27.24, "clean": ["Si 3.846 1.933 0.700", "Si -0.004 5.783 0.701", "Si 3.846 5.768 0.700", "Si -0.004 1.918 0.701", "Si 0.004 0.001 2.069", "Si 3.854 3.850 2.068", "Si 3.840 0.001 2.056", "Si -0.010 3.850 2.056", "Si 1.925 0.001 3.429", "Si 5.775 3.850 3.429", "Si 5.769 0.001 3.417", "Si 1.920 3.850 3.417", "Si 1.923 1.928 4.784", "Si 5.772 5.778 4.784", "Si 1.923 5.772 4.784", "Si 5.773 1.923 4.784", "Si 3.848 1.926 6.145", "Si -0.002 5.776 6.145", "Si 3.848 5.774 6.145", "Si -0.002 1.924 6.145", "Si -0.001 0.000 7.507", "Si 3.849 3.850 7.507", "Si 3.847 0.000 7.505", "Si -0.003 3.850 7.505", "Si 1.924 0.000 8.868", "Si 5.773 3.850 8.868", "Si 5.773 0.000 8.866", "Si 1.923 3.850 8.866", "Si 1.923 1.925 10.228", "Si 5.774 5.775 10.228", "Si 1.924 5.774 10.228", "Si 5.773 1.925 10.228", "Si 3.849 1.925 11.589", "Si -0.001 5.775 11.589", "Si 3.849 5.774 11.589", "Si -0.001 1.925 11.589", "Si -0.001 0.000 12.950", "Si 3.849 3.850 12.950", "Si 3.849 0.000 12.950", "Si -0.001 3.850 12.950", "Si 1.924 0.000 14.311", "Si 5.774 3.850 14.311", "Si 5.774 0.000 14.311", "Si 1.924 3.850 14.311", "Si 1.925 1.925 15.672", "Si 5.774 5.775 15.672", "Si 1.924 5.775 15.672", "Si 5.774 1.925 15.671", "Si 3.850 1.925 17.033", "Si 0.000 5.774 17.033", "Si 3.849 5.775 17.033", "Si 0.000 1.926 17.032", "Si 0.000 0.000 18.393", "Si 3.849 3.850 18.392", "Si 3.850 0.000 18.395", "Si 0.001 3.850 18.394", "Si 1.924 0.001 19.754", "Si 5.774 3.850 19.753", "Si 5.776 0.000 19.755", "Si 1.926 3.850 19.755", "Si 1.926 1.924 21.116", "Si 5.776 5.774 21.115", "Si 1.926 5.776 21.115", "Si 5.775 1.927 21.115", "Si 3.851 1.923 22.476", "Si 0.001 5.772 22.476", "Si 3.851 5.778 22.476", "Si 0.001 1.928 22.476", "Si -0.001 0.001 23.831", "Si 3.849 3.851 23.831", "Si 3.854 0.001 23.844", "Si 0.005 3.851 23.844", "Si 1.919 0.001 25.192", "Si 5.769 3.850 25.192", "Si 5.784 0.001 25.205", "Si 1.934 3.850 25.205", "Si 1.928 1.918 26.560", "Si 5.777 5.768 26.560", "Si 1.928 5.782 26.560", "Si 5.777 1.933 26.560", "Si 3.853 1.898 27.918", "Si 0.003 5.748 27.918", "Si 3.853 5.802 27.918", "Si 0.003 1.952 27.918", "Ge -0.027 0.001 29.292", "Ge 3.822 3.850 29.292", "Si 3.879 0.001 29.307", "Si 0.029 3.850 29.307", "Ge 1.944 0.000 30.704", "Ge 5.794 3.849 30.704", "Si 5.760 0.000 30.717", "Si 1.910 3.850 30.717", "Si 1.927 1.941 32.093", "Si 5.776 5.791 32.093", "Si 1.927 5.758 32.093", "Si 5.776 1.908 32.093", "Si 3.851 1.904 33.449", "Si 0.002 5.754 33.448", "Si 3.851 5.795 33.448", "Si 0.002 1.945 33.448", "Ge -0.022 0.000 34.829", "Ge 3.828 3.850 34.829", "Si 3.871 0.000 34.832", "Si 0.022 3.849 34.832", "Ge 1.947 -0.001 36.241", "Ge 5.796 3.849 36.241", "Si 5.756 -0.001 36.242", "Si 1.907 3.849 36.242", "Si 1.925 1.943 37.624", "Si 5.775 5.793 37.624", "Si 1.925 5.755 37.624", "Si 5.775 1.905 37.624", "Si 3.850 1.905 38.979", "Si 0.000 5.754 38.980", "Si 3.850 5.794 38.980", "Si 0.000 1.944 38.980", "Ge -0.022 0.000 40.361", "Ge 3.828 3.849 40.361", "Si 3.869 0.000 40.362", "Si 0.018 3.849 40.363", "Ge 1.946 0.000 41.774", "Ge 5.795 3.850 41.773", "Si 5.754 -0.001 41.772", "Si 1.904 3.850 41.772", "Si 1.923 1.944 43.155", "Si 5.773 5.794 43.155", "Si 1.923 5.755 43.155", "Si 5.773 1.905 43.155", "Si 3.848 1.905 44.511", "Si -0.002 5.756 44.510", "Si 3.848 5.793 44.510", "Si -0.002 1.943 44.511", "Ge -0.023 -0.001 45.893", "Ge 3.827 3.850 45.893", "Si 3.866 -0.001 45.892", "Si 0.017 3.850 45.892", "Ge 1.945 0.000 47.306", "Ge 5.795 3.850 47.306", "Si 5.752 0.000 47.302", "Si 1.901 3.849 47.302", "Si 1.922 1.945 48.687", "Si 5.772 5.795 48.686", "Si 1.922 5.754 48.686", "Si 5.772 1.904 48.686", "Si 3.847 1.909 50.042", "Si -0.003 5.758 50.042", "Si 3.847 5.791 50.042", "Si -0.003 1.941 50.041", "Ge -0.020 0.000 51.430", "Ge 3.830 3.850 51.430", "Si 3.864 0.000 51.417", "Si 0.014 3.850 51.418", "Ge 1.952 0.001 52.843", "Ge 5.801 3.850 52.842", "Si 5.745 0.000 52.828", "Si 1.895 3.850 52.828", "Si 1.921 1.952 54.216", "Si 5.771 5.802 54.217", "Si 1.921 5.748 54.217", "Si 5.771 1.899 54.217"], "doped": ["Si 3.859 1.932 0.691", "Si 0.009 5.781 0.691", "Si 3.859 5.767 0.691", "Si 0.009 1.917 0.691", "Si 0.017 0.000 2.059", "Si 3.866 3.849 2.059", "Si 3.852 0.000 2.046", "Si 0.002 3.849 2.046", "Si 1.937 0.000 3.419", "Si 5.787 3.849 3.419", "Si 5.781 0.000 3.406", "Si 1.931 3.849 3.406", "Si 1.934 1.927 4.773", "Si 5.784 5.777 4.773", "Si 1.934 5.771 4.773", "Si 5.784 1.922 4.773", "Si 3.859 1.926 6.133", "Si 0.009 5.775 6.133", "Si 3.859 5.773 6.133", "Si 0.009 1.923 6.133", "Si 0.010 0.000 7.495", "Si 3.860 3.849 7.495", "Si 3.858 0.000 7.493", "Si 0.008 3.849 7.493", "Si 1.935 0.000 8.855", "Si 5.784 3.849 8.855", "Si 5.784 0.000 8.853", "Si 1.934 3.849 8.853", "Si 1.935 1.925 10.215", "Si 5.784 5.775 10.215", "Si 1.935 5.774 10.215", "Si 5.784 1.924 10.215", "Si 3.859 1.924 11.575", "Si 0.010 5.775 11.575", "Si 3.859 5.774 11.576", "Si 0.010 1.924 11.575", "Si 0.010 0.000 12.936", "Si 3.860 3.849 12.936", "Si 3.860 -0.001 12.936", "Si 0.010 3.849 12.935", "Si 1.935 0.000 14.297", "Si 5.785 3.849 14.296", "Si 5.785 0.000 14.297", "Si 1.935 3.849 14.296", "Si 1.935 1.925 15.657", "Si 5.786 5.773 15.657", "Si 1.935 5.774 15.657", "Si 5.786 1.925 15.657", "Si 3.860 1.925 17.016", "Si 0.011 5.773 17.019", "Si 3.860 5.773 17.016", "Si 0.011 1.925 17.019", "Si 0.011 -0.001 18.378", "Si 3.860 3.849 18.378", "Si 3.861 -0.001 18.373", "Si 0.011 3.849 18.381", "Si 1.939 -0.001 19.734", "Si 5.784 3.849 19.740", "Si 5.784 -0.001 19.736", "Si 1.938 3.849 19.742", "Si 1.939 1.920 21.098", "Si 5.783 5.776 21.098", "Si 1.940 5.778 21.098", "Si 5.783 1.922 21.098", "Si 3.861 1.920 22.464", "Si 0.012 5.779 22.451", "Si 3.862 5.778 22.464", "Si 0.012 1.918 22.451", "Si 0.009 -0.001 23.819", "Si 3.859 3.849 23.818", "Si 3.864 -0.001 23.835", "Si 0.015 3.848 23.797", "Si 1.929 -0.002 25.184", "Si 5.799 3.848 25.156", "Si 5.794 -0.001 25.196", "Si 1.926 3.848 25.169", "Si 1.937 1.931 26.538", "Si 5.786 5.752 26.538", "Si 1.937 5.766 26.538", "Si 5.786 1.945 26.537", "Si 3.862 1.909 27.881", "Si 0.012 5.752 27.908", "Si 3.862 5.786 27.882", "Si 0.013 1.944 27.908", "Ge -0.011 -0.002 29.302", "Ge 3.831 3.848 29.255", "Ga 3.909 -0.002 29.280", "Si 0.039 3.848 29.295", "Ge 1.965 -0.003 30.713", "Ge 5.797 3.848 30.689", "Si 5.789 -0.002 30.741", "Si 1.928 3.848 30.703", "Si 1.926 1.937 32.088", "Si 5.804 5.786 32.094", "Si 1.926 5.758 32.089", "Si 5.804 1.909 32.093", "Si 3.864 1.904 33.436", "Si 0.017 5.733 33.465", "Si 3.864 5.791 33.436", "Si 0.017 1.962 33.464", "Ge -0.008 -0.002 34.820", "Ge 3.842 3.847 34.822", "Si 3.885 -0.002 34.820", "Si 0.037 3.848 34.859", "Ge 1.962 -0.002 36.234", "Ge 5.802 3.848 36.248", "Si 5.769 -0.002 36.235", "Si 1.930 3.848 36.250", "Si 1.943 1.938 37.622", "Si 5.786 5.795 37.622", "Si 1.943 5.758 37.622", "Si 5.786 1.901 37.622", "Si 3.865 1.900 38.980", "Si 0.015 5.755 38.974", "Si 3.865 5.796 38.980", "Si 0.015 1.942 38.974", "Ge -0.007 -0.001 40.356", "Ge 3.843 3.848 40.356", "Si 3.884 -0.001 40.364", "Si 0.034 3.849 40.355", "Ge 1.959 -0.001 41.771", "Ge 5.811 3.849 41.767", "Si 5.771 -0.001 41.770", "Si 1.919 3.849 41.766", "Si 1.938 1.944 43.150", "Si 5.789 5.792 43.150", "Si 1.938 5.753 43.150", "Si 5.789 1.905 43.150", "Si 3.863 1.906 44.505", "Si 0.014 5.754 44.506", "Si 3.863 5.792 44.505", "Si 0.013 1.944 44.506", "Ge -0.008 -0.001 45.887", "Ge 3.842 3.849 45.887", "Si 3.881 -0.001 45.886", "Si 0.032 3.849 45.888", "Ge 1.960 0.000 47.299", "Ge 5.809 3.849 47.300", "Si 5.766 0.000 47.296", "Si 1.917 3.849 47.297", "Si 1.936 1.945 48.679", "Si 5.786 5.795 48.679", "Si 1.937 5.754 48.679", "Si 5.786 1.904 48.679", "Si 3.861 1.908 50.035", "Si 0.011 5.758 50.034", "Si 3.861 5.790 50.035", "Si 0.011 1.940 50.034", "Ge -0.007 0.000 51.423", "Ge 3.843 3.849 51.423", "Si 3.877 0.000 51.410", "Si 0.027 3.849 51.409", "Ge 1.965 0.000 52.834", "Ge 5.815 3.849 52.834", "Si 5.758 0.000 52.819", "Si 1.909 3.849 52.819", "Si 1.933 1.951 54.208", "Si 5.783 5.801 54.208", "Si 1.933 5.747 54.208", "Si 5.783 1.898 54.208"]}, "run_times": ["r²SCAN relaxation in our DFT code, 28 runs (160 to 320 atoms): 84 to 233 s each on 16 vCPUs (AMD EPYC).", "search of the dopant's sites with the learned potential PET-MAD (160 atoms): 492 s on 16 vCPUs (AMD EPYC).", "r²SCAN single point in our DFT code, 33 runs (2 to 160 atoms): 4 to 386 s each on 16 vCPUs (AMD EPYC).", "run in our DFT code that needed a larger machine, 4 runs (160 atoms): 154 to 241 s each on 16 vCPUs (AMD EPYC).", "HSE06 single point in our DFT code, 4 runs (160 atoms): 179 to 344 s each on 60 vCPUs (Intel Xeon).", "HSE06 single point in our DFT code, 5 runs (160 atoms): 110 to 126 s each on 16 vCPUs (AMD EPYC).", "HSE06 single point in our DFT code (160 atoms): 146 s on 32 vCPUs (AMD EPYC).", "r²SCAN single point in our DFT code, 4 runs (320 atoms): 201 to 454 s each on 60 vCPUs (Intel Xeon).", "r²SCAN band edges of a bulk crystal in our DFT code, 4 runs (2 to 8 atoms): 4 to 18 s each on 16 vCPUs (AMD EPYC).", "HSE06 band edges of a bulk crystal in our DFT code, 2 runs (2 to 8 atoms): 6 to 17 s each on 16 vCPUs (AMD EPYC)."]}